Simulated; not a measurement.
{"material": "amorphous SiO₂/largely crystalline HfO₂ with an oxide layer of Dy, at 10.9×10¹⁴ cations/cm²", "family": "thinner and thicker dipole layers between amorphous silica and largely crystalline hafnia", "design": {"dopant": "Dy", "codopant": null, "share": 50, "cations": 12}, "added_cations_1e14_per_cm2": {"Dy": 10.88}, "method": "Learned potentials made this structure. NEP89 quenched the two films, and PET-MAD relaxed them, and then, with every mass set to 25 u, melted the middle of the stack at 5000 K, held it at 3200 K for 4.5 ps, cooled it to 1400 K in 9 ps and then to 100 K, and relaxed it. r²SCAN in our DFT code at 500 eV (PAW, Γ point, dipole correction) then relaxed it for up to 12 steps, towards 0.12 eV/Å. Atoms tagged 0 stayed where the potentials put them, and those tagged 2 moved as one body. The undoped stacks' and crystalline oxides' values were calculated beforehand in our DFT code, with the same PAW files. A threshold shift is the vacuum step of a blank, which is the same stack with a layer of HfO₂, less this stack's. The learned potential is poor for open 4f shells, so it melted Y in place of Dy, and only the DFT relaxation tells the two apart. There Dy is trivalent, with its 4f electrons held in the core, so their levels are left out of the gap. The blank's layer has as many cations as this one. What HSE06 adds to the blank is taken from a blank with eight. No cell was tested for whether bonds still join the silica to the hafnia.", "check_against_measurements": "At this dose the method failed its check. With La, Al and Y, mean shifts from the blank were 0.37 V off, where predicting no shift gives 0.29, though the three came out in the measured order. From the stack with no layer, which wasn't the check's zero, they were 0.20 V off. The measured values were interpolated or scaled from other doses, and the other elements and quantities are unchecked at this one. Measured with Dy alone, in other stacks: about −0.25 V from a 1 nm cap, of which an unknown share reached the interface (Van Elshocht et al., Journal of Vacuum Science and Technology B 27, 209, 2009).", "limits": "There is no silicon channel, gate metal or fixed charge, and the layer was put at the interface by hand. The potentials have no explicit long-range electrostatics. PET-MAD's energies favour large dipoles more than r²SCAN's do, so it probably exaggerates differences between layers. The slab's free faces can set its gap. The melt's height is fixed by an assumed volume for each oxide, which the added thickness mostly repeats.", "note": "This is one small glass. Its step scatters from glass to glass by 0.6 to 1.2 V, depending on the layer, so only the mean of many is a prediction. A state's shares are as our DFT code divides it among the atoms, and another division would give other shares.", "caution": "Some of these results are doubtful; see the notes after them.", "zero_of_the_shifts": "The blank only adds HfO₂ to HfO₂, which should shift nothing, yet its vacuum step lies 0.41 ± 0.05 V from that of the stack with no layer, for an unknown cause. So the zero of these shifts is unsure by about that much, and those from the blank were mostly more negative than the measured ones.", "threshold_shift_of_all_cells_V": {"mean": -0.648, "standard_error": 0.07, "cells": 127, "mean_from_the_stack_with_no_layer": -0.243}, "r2SCAN": {"vacuum_step_hafnia_less_silica_eV": -1.493, "slab_gap_eV": 4.128, "highest_filled_state_shares": {"O": 0.94, "Si": 0.0, "Hf": 0.03, "Dy": 0.03}, "lowest_empty_state_shares": {"O": 0.4, "Si": 0.0, "Hf": 0.59, "Dy": 0.01}, "threshold_shift_V": -0.397, "largest_force_left_eV_per_angstrom": 0.12, "dopants": {"Dy": {"effective_coordination_number": 5.47, "oxygen_bond_angstrom": 2.254, "share_of_its_oxygens_on_Si": 0.48, "share_of_its_oxygens_on_Hf": 0.52}}, "Si_O_Si_bridges": 38, "oxygens_on_one_Si": 20, "O_O_bonds": 0}, "structure_from_the_learned_potentials": {"cell_angstrom": [10.5, 10.5, 31.0], "elements": "O Si O O O O O O Si Si O O O Si O O O Si O O Si O O O Si Si O Si Si Si Si O O O O O O Si Si O Si O Si O O O O O Si Si O O O Si O O O Si O O Si O Si O O Si Si O O O O O Hf O O O Hf O O O O O O O O O Hf O Hf O O O O O O O Hf O O O O O Hf O Hf O O O Hf O Hf Hf Hf O O O Hf O Hf Hf O O O Hf Hf O Hf O Hf O O Hf O O O Hf O Hf Hf Hf O Hf O O O O Dy O Dy O O Dy O O O O O O O Dy Dy O Dy O Dy Dy O O Dy Dy Dy O Dy O", "tags": "110000110001111101010001101100011000100010010101110001001001010101101000212111222211222212122122111221111212222212121111211221222122111112122111111111111111111111111111111111", "positions_angstrom": [[10.024, 3.548, 15.403], [0.837, 1.1, 9.562], [7.84, 9.416, 5.922], [8.157, 5.403, 7.712], [1.144, 0.239, 6.169], [3.814, 4.537, 5.91], [6.821, 8.85, 10.694], [6.636, 0.875, 10.017], [5.002, 1.686, 6.445], [2.759, 5.348, 6.872], [5.724, 2.92, 5.699], [6.869, 4.53, 11.886], [4.417, 9.924, 10.132], [2.979, 9.443, 10.638], [8.998, 6.198, 12.45], [9.073, 9.592, 16.263], [7.448, 3.324, 9.22], [8.475, 4.791, 11.844], [1.737, 1.59, 8.291], [1.826, 10.462, 10.272], [8.158, 5.497, 6.084], [0.932, 2.723, 5.971], [3.029, 6.828, 6.291], [9.08, 4.752, 10.302], [1.645, 5.126, 17.334], [9.995, 9.21, 8.975], [9.815, 8.647, 10.461], [8.694, 3.05, 14.559], [6.322, 9.556, 6.488], [4.019, 7.942, 6.907], [8.679, 4.283, 8.762], [5.237, 5.656, 10.269], [9.401, 6.432, 15.716], [1.177, 5.092, 6.771], [6.14, 9.698, 8.106], [0.122, 8.522, 5.926], [8.579, 1.414, 14.634], [4.744, 5.787, 8.769], [5.435, 4.437, 6.153], [9.903, 0.354, 9.024], [9.506, 0.104, 15.021], [5.652, 0.36, 5.828], [0.051, 3.935, 6.549], [5.172, 10.248, 13.508], [9.838, 3.474, 7.944], [5.171, 3.004, 10.393], [8.956, 8.503, 7.962], [1.641, 3.916, 13.454], [2.852, 7.64, 12.209], [6.215, 2.271, 9.341], [4.578, 7.365, 8.343], [5.369, 8.294, 6.075], [9.338, 4.465, 5.595], [4.28, 0.545, 14.59], [8.583, 6.984, 5.684], [2.973, 9.179, 6.816], [0.883, 2.239, 10.693], [1.333, 9.26, 6.773], [5.412, 1.902, 7.99], [4.169, 4.29, 12.308], [9.041, 8.372, 6.34], [3.459, 9.752, 15.337], [1.845, 1.586, 6.672], [7.474, 3.793, 15.311], [5.596, 4.886, 7.716], [5.388, 4.381, 11.265], [6.048, 9.859, 9.742], [3.397, 1.702, 6.262], [4.25, 7.203, 12.877], [3.217, 5.222, 8.455], [0.969, 8.95, 8.33], [6.674, 5.241, 5.455], [6.456, 7.796, 25.119], [2.756, 9.329, 12.348], [10.412, 6.058, 25.492], [1.104, 6.227, 21.314], [5.233, 8.444, 14.379], [9.564, 2.565, 21.786], [2.354, 9.554, 25.54], [5.159, 9.545, 25.489], [2.673, 4.298, 23.716], [10.453, 4.31, 23.529], [6.587, 0.737, 19.77], [6.619, 2.698, 21.365], [2.355, 6.048, 25.533], [7.929, 0.8, 23.728], [6.455, 0.797, 25.116], [7.601, 9.55, 25.545], [10.309, 4.454, 21.267], [10.46, 0.801, 23.532], [6.873, 8.162, 20.069], [10.405, 2.561, 25.483], [2.678, 0.799, 23.724], [4.181, 7.032, 15.567], [5.21, 7.791, 23.53], [7.931, 7.804, 23.735], [2.766, 9.661, 19.918], [0.247, 5.666, 17.928], [4.074, 4.235, 19.789], [5.202, 4.296, 23.523], [2.349, 2.553, 25.534], [5.956, 9.022, 16.21], [3.136, 8.086, 16.98], [9.281, 9.581, 21.924], [2.876, 2.571, 19.326], [10.461, 7.815, 23.54], [1.598, 1.093, 20.037], [7.925, 4.305, 23.722], [3.793, 6.048, 24.006], [7.596, 2.55, 25.534], [9.043, 6.054, 24.019], [1.205, 4.302, 25.112], [2.718, 5.795, 20.233], [5.208, 0.792, 23.528], [3.366, 7.679, 20.186], [5.158, 6.041, 25.484], [5.289, 0.95, 21.349], [8.953, 4.331, 19.736], [10.421, 7.915, 21.444], [7.929, 6.584, 19.861], [5.154, 2.549, 25.481], [1.518, 3.959, 20.312], [3.877, 3.774, 15.346], [1.211, 7.804, 25.122], [1.206, 0.802, 25.117], [3.936, 5.827, 21.893], [3.794, 9.549, 24.011], [7.601, 6.047, 25.543], [9.038, 2.554, 24.009], [6.435, 5.687, 20.902], [10.411, 9.562, 25.503], [3.789, 2.55, 24.004], [4.022, 2.495, 21.851], [1.426, 8.105, 15.905], [9.354, 0.964, 19.692], [7.955, 2.315, 19.82], [9.648, 7.709, 19.617], [6.451, 4.298, 25.111], [10.476, 0.673, 21.254], [9.047, 9.554, 24.023], [2.679, 7.801, 23.727], [5.27, 4.206, 21.446], [4.254, 9.68, 21.77], [9.111, 6.155, 21.813], [9.018, 3.715, 13.033], [7.357, 2.933, 18.01], [5.246, 7.694, 21.304], [9.693, 9.595, 13.717], [3.399, 5.435, 14.178], [1.852, 3.519, 17.648], [0.533, 0.693, 15.274], [0.02, 5.551, 14.119], [5.251, 1.258, 15.663], [4.101, 9.268, 18.25], [2.76, 6.142, 18.015], [7.718, 6.367, 17.859], [7.04, 7.84, 13.954], [3.046, 1.408, 13.901], [4.022, 0.816, 19.807], [10.423, 7.96, 17.542], [1.475, 9.463, 14.244], [1.637, 8.852, 18.404], [5.56, 3.239, 16.463], [4.204, 2.209, 17.838], [7.717, 7.812, 16.021], [2.556, 2.694, 12.024], [1.677, 7.0, 13.12], [2.791, 7.788, 10.577], [1.818, 2.784, 15.416], [5.473, 0.287, 17.861], [8.42, 8.383, 12.059], [1.661, 5.221, 15.712], [8.853, 4.593, 17.254], [1.263, 9.392, 21.281]]}, "structure_after_r2SCAN": {"cell_angstrom": [10.5, 10.5, 31.0], "elements": "O Si O O O O O O Si Si O O O Si O O O Si O O Si O O O Si Si O Si Si Si Si O O O O O O Si Si O Si O Si O O O O O Si Si O O O Si O O O Si O O Si O Si O O Si Si O O O O O Hf O O O Hf O O O O O O O O O Hf O Hf O O O O O O O Hf O O O O O Hf O Hf O O O Hf O Hf Hf Hf O O O Hf O Hf Hf O O O Hf Hf O Hf O Hf O O Hf O O O Hf O Hf Hf Hf O Hf O O O O Dy O Dy O O Dy O O O O O O O Dy Dy O Dy O Dy Dy O O Dy Dy Dy O Dy O", "tags": "110000110001111101010001101100011000100010010101110001001001010101101000212111222211222212122122111221111212222212121111211221222122111112122111111111111111111111111111111111", "positions_angstrom": [[10.001, 3.644, 15.218], [0.775, 1.168, 9.538], [7.84, 9.416, 5.922], [8.157, 5.403, 7.712], [1.144, 0.239, 6.169], [3.814, 4.537, 5.91], [6.751, 8.866, 10.672], [6.654, 0.89, 10.013], [5.002, 1.686, 6.445], [2.759, 5.348, 6.872], [5.724, 2.92, 5.699], [6.846, 4.511, 11.85], [4.384, 10.025, 10.015], [2.955, 9.537, 10.518], [8.895, 6.272, 12.337], [9.015, 9.695, 16.013], [7.448, 3.324, 9.22], [8.43, 4.846, 11.75], [1.737, 1.59, 8.291], [1.805, 10.611, 10.317], [8.158, 5.497, 6.084], [0.932, 2.723, 5.971], [3.029, 6.828, 6.291], [9.082, 4.817, 10.246], [1.594, 5.298, 17.031], [9.995, 9.21, 8.975], [9.853, 8.644, 10.449], [8.686, 3.142, 14.36], [6.322, 9.556, 6.488], [4.019, 7.942, 6.907], [8.679, 4.283, 8.762], [5.266, 5.678, 10.249], [9.374, 6.609, 15.456], [1.177, 5.092, 6.771], [6.14, 9.698, 8.106], [0.122, 8.522, 5.926], [8.518, 1.518, 14.439], [4.744, 5.787, 8.769], [5.435, 4.437, 6.153], [9.903, 0.354, 9.024], [9.466, 0.225, 14.806], [5.652, 0.36, 5.828], [0.051, 3.935, 6.549], [5.135, 10.372, 13.198], [9.838, 3.474, 7.944], [5.152, 3.016, 10.341], [8.956, 8.503, 7.962], [1.575, 3.971, 13.252], [2.809, 7.643, 11.958], [6.217, 2.276, 9.331], [4.578, 7.365, 8.343], [5.369, 8.294, 6.075], [9.338, 4.465, 5.595], [4.272, 0.672, 14.298], [8.583, 6.984, 5.684], [2.973, 9.179, 6.816], [0.732, 2.35, 10.605], [1.333, 9.26, 6.773], [5.412, 1.902, 7.99], [4.114, 4.321, 12.197], [9.041, 8.372, 6.34], [3.45, 9.912, 15.087], [1.845, 1.586, 6.672], [7.464, 3.939, 15.036], [5.596, 4.886, 7.716], [5.372, 4.383, 11.217], [6.022, 9.9, 9.721], [3.397, 1.702, 6.262], [4.228, 7.223, 12.59], [3.217, 5.222, 8.455], [0.969, 8.95, 8.33], [6.674, 5.241, 5.455], [6.388, 8.017, 24.652], [2.788, 9.32, 12.206], [10.344, 6.278, 25.026], [1.006, 6.446, 20.852], [5.192, 8.55, 14.038], [9.468, 2.762, 21.331], [2.286, 9.774, 25.073], [5.091, 9.766, 25.022], [2.604, 4.519, 23.249], [10.385, 4.53, 23.062], [6.583, 0.896, 19.404], [6.548, 2.911, 20.938], [2.286, 6.268, 25.067], [7.86, 1.02, 23.262], [6.386, 1.017, 24.649], [7.532, 9.77, 25.079], [10.254, 4.667, 20.835], [10.391, 1.021, 23.066], [6.761, 8.356, 19.548], [10.336, 2.781, 25.016], [2.61, 1.019, 23.258], [4.189, 7.163, 15.271], [5.141, 8.011, 23.064], [7.863, 8.024, 23.268], [2.715, 9.875, 19.505], [0.211, 5.845, 17.641], [4.053, 4.473, 19.331], [5.134, 4.516, 23.056], [2.28, 2.773, 25.068], [5.892, 9.21, 15.86], [3.151, 8.29, 16.621], [9.195, 9.8, 21.459], [2.873, 2.762, 19.001], [10.393, 8.035, 23.073], [1.574, 1.286, 19.642], [7.857, 4.525, 23.256], [3.724, 6.268, 23.539], [7.527, 2.77, 25.068], [8.975, 6.274, 23.552], [1.136, 4.522, 24.646], [2.643, 5.995, 19.821], [5.14, 1.012, 23.061], [3.241, 7.882, 19.806], [5.089, 6.262, 25.018], [5.251, 1.157, 20.921], [8.906, 4.509, 19.316], [10.328, 8.13, 20.974], [7.834, 6.786, 19.44], [5.085, 2.769, 25.015], [1.496, 4.138, 19.995], [3.795, 3.892, 15.098], [1.142, 8.024, 24.656], [1.137, 1.023, 24.65], [3.878, 6.037, 21.445], [3.726, 9.769, 23.544], [7.532, 6.267, 25.077], [8.97, 2.774, 23.542], [6.39, 5.928, 20.55], [10.342, 9.782, 25.037], [3.721, 2.77, 23.538], [3.94, 2.715, 21.36], [1.439, 8.237, 15.493], [9.353, 1.161, 19.23], [7.93, 2.482, 19.445], [9.54, 7.925, 19.15], [6.382, 4.518, 24.644], [10.428, 0.871, 20.812], [8.979, 9.774, 23.556], [2.611, 8.022, 23.261], [5.223, 4.429, 20.992], [4.18, 9.89, 21.337], [9.032, 6.373, 21.357], [9.064, 3.77, 12.852], [7.301, 3.078, 17.662], [5.154, 7.91, 20.84], [9.673, 9.738, 13.494], [3.325, 5.551, 13.945], [1.81, 3.706, 17.368], [0.481, 0.835, 15.063], [-0.013, 5.642, 13.871], [5.261, 1.43, 15.313], [4.129, 9.399, 17.948], [2.715, 6.339, 17.649], [7.524, 6.409, 17.49], [6.989, 7.893, 13.747], [2.969, 1.469, 13.643], [4.013, 0.997, 19.388], [10.424, 8.118, 17.119], [1.456, 9.698, 13.959], [1.631, 9.091, 17.954], [5.523, 3.406, 16.148], [4.127, 2.346, 17.445], [7.611, 7.927, 15.818], [2.487, 2.765, 11.835], [1.64, 6.935, 12.8], [2.724, 7.904, 10.344], [1.779, 2.89, 15.205], [5.46, 0.448, 17.495], [8.39, 8.439, 11.984], [1.601, 5.364, 15.421], [8.813, 4.74, 16.954], [1.178, 9.586, 20.832]]}, "notes_on_the_results": {"known_limit": "Where our DFT code holds a lanthanide's 4f shell in the core, it uses pslibrary's PAW files with an added f projector. That projector was set by agreement with VASP, so a repeat in VASP isn't wholly independent. "}, "run_times": ["melt and quench of 2 cells with the learned potential PET-MAD, 64 runs (174 atoms): 2,479 to 5,408 s each on 4 vCPUs (AMD EPYC, Intel Xeon).", "r²SCAN relaxation in our DFT code, 127 runs (174 atoms): 151 to 1,354 s each on 16 vCPUs (AMD EPYC, Intel Xeon).", "HSE06 single point in our DFT code, 4 runs (174 atoms): 646 to 1,273 s each on 16 vCPUs (AMD EPYC, Intel Xeon)."]}